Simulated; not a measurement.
{"formula": "AlVO4", "space_group": "I-4", "property": "elastic stiffness", "method": {"name": "r²SCAN, from the stresses under strains of about 1% with the atoms relaxed, at 0 K", "program": "dft", "known_error": "In our tests of r²SCAN on semiconductors and insulators without moments, the bulk modulus was typically 6% from the measured one (167 crystals), and the shear modulus 4%, mostly too high (57)."}, "notes": ["The constants are the independent ones, in Voigt's notation, with x along a and y in the plane of a and b.", "The first three moduli are a polycrystal's, as Hill's means of Reuss's and Voigt's bounds, and they give the sound speeds and the Debye temperature. The hydrostatic bulk modulus is a single crystal's, in the limit of zero pressure. The minimum conductivity is Cahill's estimate of what vibrations alone would carry in the same solid fully disordered, at high temperature, and isn't the crystal's.", "An elastically stable crystal can still have unstable vibrations.", "The remaining notes are on the crystal's structure and ground state.", "In our tests on thirteen oxides of pentavalent V, the gap in r²SCAN was from 13% narrower than the measured one to 30% wider, and more often wider."], "caution": "Some of these results are doubtful; see the notes after them.", "values": {"bulk_modulus_GPa": 8.2, "shear_modulus_GPa": 12.4, "young_modulus_GPa": 24.7, "poisson_ratio": 0.0, "elastically_stable": true, "elastic_constants_GPa": {"C11": 39.0, "C12": -26.8, "C13": 5.6, "C33": 45.1, "C44": 7.1, "C66": 14.6, "C16": -3.0}, "density_g_per_cm3": 1.93, "hydrostatic_bulk_modulus_GPa": 6.1, "bulk_modulus_bounds_GPa": [6.1, 10.2], "shear_modulus_bounds_GPa": [9.8, 15.0], "universal_anisotropy_index": 3.3, "bulk_over_shear_modulus": 0.66, "young_moduli_along_x_y_z_GPa": [18.5, 18.5, 40.0], "linear_compressibilities_along_x_y_z_per_TPa": [81.0, 81.0, 2.05], "longitudinal_sound_speed_km_per_s": 3.58, "transverse_sound_speed_km_per_s": 2.54, "mean_sound_speed_km_per_s": 2.75, "debye_temperature_K": 300, "minimum_lattice_thermal_conductivity_W_per_m_K": 0.65}, "structure": {"cell": {"a": 5.547, "c": 7.937}, "sites": [["Al", "2a", 0, 0, 0], ["V", "2c", 0, 0.5, 0.25], ["O", "8g", 0.0439, 0.2536, 0.1267]], "relaxed_in": "r²SCAN", "starting_structure": "a calculated one from the Alexandria database"}, "ground_state": {"method": "r²SCAN", "program": "dft", "energy_above_hull_meV_per_atom": 40, "magnetic_order": "none"}, "notes_on_the_results": {"notes": ["The crystal is so anisotropic that its polycrystal's moduli are only a rough guide.", "The constants are rough, as the different strains' results disagree by up to 4 GPa.", "The remaining notes are on the crystal's structure and ground state.", "The crystal lies 40 meV per atom above another structure of this formula, one from the Materials Project in space group P-1."]}, "run_times": {"this_property": ["r²SCAN relaxation in a fixed cell for the elastic constants, 3 runs (6 atoms, 144 k-points): from 7 s (1 step) to 21 s (5 steps) on 4 vCPUs (AMD EPYC), summing to 48 s.", "r²SCAN relaxation in a fixed cell for the elastic constants, 2 runs (6 atoms, 144 k-points): 18 s (8 steps) and 26 s (12 steps) on 16 vCPUs (AMD EPYC).", "Together these used 15 vCPU-minutes."]}}